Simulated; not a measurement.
{"formula": "KEu(SeO4)2", "space_group": "P-1", "property": "orbital make-up of the electronic states", "method": {"name": "r²SCAN, with Löwdin's projections of the states", "program": "our DFT code", "known_error": "In our tests on 61 crystals, our DFT code and VASP agreed within 0.05 eV on a centre and 1 point on a share nine times in ten, but another choice of orbitals often changes a share by 10 to 60% of itself, and typically moves a centre by 0.1 eV, or by 0.3 for an early metal's d and 0.7 for a metal's p."}, "notes": ["Our DFT code projects the states on free atoms' orbitals, made orthogonal by Löwdin's method, and our own script averages over energy, so counts and shares are approximate.", "A shell's centre is the mean energy of the middle 80% of its filled states, over all its element's atoms, and its marks are the means around their 10% and 90% points. Its count includes its share of the bonds, so a formally empty shell has one too.", "What a shell has below the lowest energy that is counted, as in the 2s bands of N, O and F, is left out, so its count can be short.", "Energies are from the valence-band top, and states are counted down to −12 eV, or −17 for K 3p. A shell may have gaps between its marks, so its centre is a mean and needn't be a level. Weight in a distant band can pull a mark far out, and the centre too.", "The shares of the highest filled and the lowest empty state are means over any states that are degenerate with them. Those within 0.3 eV can differ, since a flatter band nearby can outweigh that state.", "The rest of the states lies in shells that aren't named, such as most elements' outer s, or in no orbital, as between the atoms. Most metals' empty p shells aren't projected on, so their neighbours' counts and shares take in part of that weight.", "The d shell of Eu is wide enough to take in part of the neighbours' states, so its weight in the filled states can be too high.", "These states are calculated without spin–orbit coupling, which would split Eu 4f and Se 4p.", "The remaining notes are on the crystal's structure and ground state.", "r²SCAN puts Eu's filled 4f levels too high, which narrows the gap of a compound of divalent Eu or closes it, and its volume can be 5% too small. It also binds trivalent Eu too weakly, by about 0.6 eV for each Eu atom beyond its usual error, in our test against measurement.", "Beside the open 4f shell of trivalent Ce, Eu or Yb, the gap in r²SCAN usually opens at the 4f levels, and was 4 to 8 times too narrow in our tests on five oxides.", "r²SCAN can choose the wrong magnetic order, or give one to a crystal that really has none."], "caution": "The crystal's structure or ground state is in some doubt; see the notes after the results.", "values": {"filled_shells": {"K 3p": {"electrons_per_atom": 6.0, "centre_eV": -10.58, "lower_mark_eV": -10.6, "upper_mark_eV": -10.5}, "Eu 5d": {"electrons_per_atom": 1.1, "centre_eV": -3.26, "lower_mark_eV": -7.1, "upper_mark_eV": -0.9}, "Eu 4f": {"electrons_per_atom": 6.2, "centre_eV": -0.88, "lower_mark_eV": -1.6, "upper_mark_eV": -0.2}, "Se 4p": {"electrons_per_atom": 1.4, "centre_eV": -5.22, "lower_mark_eV": -5.6, "upper_mark_eV": -3.9}, "O 2p": {"electrons_per_atom": 4.8, "centre_eV": -2.05, "lower_mark_eV": -5.6, "upper_mark_eV": -0.3}}, "shares_within_0.3_eV_of_the_valence_band_top_percent": {"O 2p": 75, "Eu 4f": 23, "the rest": 1}, "shares_within_0.3_eV_of_the_conduction_band_bottom_percent": {"Eu 4f": 86, "O 2p": 12, "the rest": 1}, "shares_of_the_highest_filled_state_percent": {"O 2p": 77, "Eu 4f": 21, "the rest": 2}, "shares_of_the_lowest_empty_state_percent": {"Eu 4f": 91, "O 2p": 7, "the rest": 1}, "other_spins_edge_below_the_valence_band_top_eV": 0.09, "other_spins_edge_above_the_conduction_band_bottom_eV": 3.9, "top_and_bottom_have_opposite_spins": false}, "structure": {"cell": {"a": 5.758, "b": 7.042, "c": 8.798, "alpha": 95.02, "beta": 91.84, "gamma": 88.89}, "sites": [["K", "2i", 0.2471, 0.3531, 0.3054], ["Eu", "2i", 0.2077, 0.2046, 0.7776], ["Se", "2i", 0.2587, 0.8342, 0.4332], ["Se", "2i", 0.2742, 0.7175, 0.9498], ["O", "2i", 0.0298, 0.6939, 0.4342], ["O", "2i", 0.1148, 0.657, 0.0892], ["O", "2i", 0.1776, 0.9832, 0.3081], ["O", "2i", 0.195, 0.9317, 0.9094], ["O", "2i", 0.239, 0.5662, 0.7981], ["O", "2i", 0.3209, 0.934, 0.6041], ["O", "2i", 0.4484, 0.2827, 0.9965], ["O", "2i", 0.4829, 0.6982, 0.3773]], "relaxed_in": "r²SCAN", "starting_structure": "a guess, made by putting other elements into another crystal's structure, and relaxing or resizing it with learned potentials"}, "ground_state": {"method": "r²SCAN", "program": "our DFT code", "energy_above_hull_meV_per_atom": 0, "magnetic_order": "ferromagnetic", "kind_of_order_is_decided_in_this_method": false}, "notes_on_the_results": {"notes": ["The highest energy at which K 3p holds most of the states is −10.51 eV, and the next band begins 0.85 eV above that.", "The remaining notes are on the crystal's structure and ground state.", "Its Eu has a moment of about 6 μB, which marks it as trivalent, or nearly so. The real trivalent ion has no moment in its ground state, since its orbital moment, which is left out here, cancels its spin. r²SCAN also puts its one empty majority-spin 4f level at or just above the Fermi level, which closes any real gap or makes it far too narrow.", "The magnetic order is undecided, since the lowest states are too close to rank with confidence."]}, "run_times": {"this_property": ["Our DFT code, r²SCAN single point with density of states (24 atoms, 80 k-points, 560-point k-mesh for the density of states, spin-polarised): 8.2 min on 16 vCPUs (Intel Xeon)."]}}